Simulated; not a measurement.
{"formula": "LaSc2MgPt2", "space_group": "P-3m1", "property": "relaxed structure and formation energy", "method": {"name": "r²SCAN", "program": "dft", "known_error": "On alloys and other crystals with few anions or none in our tests, it missed measured formation enthalpies by 0.05 eV per atom and volumes by 1.5% on average. Its competing phases and elements may have used any of our builds. Put on one zero, their energies agreed within 0.13 meV per atom in nine of ten, but about one magnetic run in fifty ended in another state."}, "notes": ["A learned potential took the relaxation's first steps, and DFT finished it. No distortion of lower symmetry was looked for, except any that an order of spins or orbitals brings, so the crystal may be unstable against one.", "The values with spin–orbit coupling rest on a further run, with no atom moved. All the others leave it out.", "The hull is built from a list of measured and predicted phases of these elements, in the same method. Most of those were relaxed by a learned potential and then loosely by DFT, which in a few left the potential's cell as it was.", "In our tests the cohesive energies of 22 transition metals missed by 0.4 eV per atom on average, and a compound carries its elements' errors in proportion.", "The states at the Fermi level are averaged over about 0.1 eV.", "Our list of phases has no other structure of this formula, so none was compared."], "values": {"formation_energy_eV_per_atom": -0.952, "energy_above_hull_meV_per_atom": 52, "cohesive_energy_eV_per_atom": 5.13, "band_gap_eV": 0.0, "states_at_fermi_level_per_eV_per_atom": 0.76, "unenhanced_sommerfeld_coefficient_mJ_per_K2_per_mol_of_atoms": 1.8, "density_g_per_cm3": 8.09, "volume_Å3_per_atom": 22.01, "magnetic_order": "none", "formation_energy_with_spin_orbit_eV_per_atom": -0.942, "band_gap_with_spin_orbit_eV": 0.0, "states_at_fermi_level_with_spin_orbit_per_eV_per_atom": 0.76, "dimensions_of_bonding": 3, "is_polar": false, "nearest_neighbours_Å": {"Sc–Pt": 2.66, "Sc–Mg": 2.95, "La–Pt": 3.3}, "neighbours": {"La": "6 Pt at 3.30 Å, 2 Mg at 3.39 Å and 6 Sc at 3.57 Å", "Sc": "4 Pt (1 at 2.66 and 3 at 2.78 Å), 3 Mg at 2.95 Å, 3 Sc at 3.52 Å and 3 La at 3.57 Å", "Mg": "6 Sc at 2.95 Å, 6 Pt at 3.15 Å and 2 La at 3.39 Å", "Pt": "4 Sc (1 at 2.66 and 3 at 2.78 Å), 3 Mg at 3.15 Å and 3 La at 3.30 Å"}, "lowest_mixture_of_other_formulas": [{"formula": "Sc2Pt", "space_group": "Pnma", "share_of_atoms": 0.5, "formation_energy_eV_per_atom": -1.047, "structure_is_from": "the Materials Project"}, {"formula": "LaMgPt", "space_group": "P-62m", "share_of_atoms": 0.5, "formation_energy_eV_per_atom": -0.959, "structure_is_by_analogy": true}], "energy_above_that_mixture_meV_per_atom": 52}, "structure": {"cell": {"a": 4.745, "c": 6.773}, "sites": [["La", "1a", 0, 0, 0], ["Sc", "2d", "1/3", "2/3", 0.3371], ["Mg", "1b", 0, 0, 0.5], ["Pt", "2d", "1/3", "2/3", 0.7296]], "relaxed_in": "r²SCAN", "before_relaxation": {"source": "a calculated one from the Alexandria database", "space_group": "P-3m1", "cell": {"a": 4.76, "c": 6.753}, "sites": [["La", "1a", 0, 0, 0], ["Sc", "2d", "1/3", "2/3", 0.3348], ["Mg", "1b", 0, 0, 0.5], ["Pt", "2d", "1/3", "2/3", 0.732]]}}, "notes_on_the_results": {"notes": ["The formation energy is relative to double hcp La, hcp Sc (ferromagnetic in r²SCAN, unlike the real metal; the moments lower that metal by about 40 meV per Sc atom), hcp Mg and fcc Pt.", "No lower state came from starting with parallel spins."]}, "run_times": {"relaxation_and_ground_state": ["The learned potential PET-MAD, first guess at the structure, which DFT may not use (6 atoms): 9 s on 4 vCPUs (AMD EPYC).", "r²SCAN single point, 5 runs (6 atoms): from 4 s (288 k-points, light settings) to 12 s (288 k-points, spin-polarised, light settings) on 4 vCPUs (AMD EPYC), summing to 45 s.", "r²SCAN relaxation (6 atoms, 384 k-points, 5 steps): 20 s on 4 vCPUs (AMD EPYC).", "r²SCAN single point with band energies (6 atoms, 450 k-points, bands at 198 k-points): 24 s on 4 vCPUs (AMD EPYC).", "r²SCAN single point with density of states (6 atoms, 144 k-points, 1,152-point k-mesh for the density of states): 13 s on 4 vCPUs (AMD EPYC).", "r²SCAN+SOC single point with density of states (6 atoms, 144 k-points, 1,152-point k-mesh for the density of states): 8 s on 16 vCPUs (AMD EPYC).", "Together these used 9.5 vCPU-minutes."]}}